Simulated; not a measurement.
{"formula": "Sc4PdAgZn2", "space_group": "R-3m", "property": "surface energy and work function", "of": {"face": "(0 0 0 1)", "termination": "half a plane of Ag, with Sc at 1.04 Å beneath it as cut"}, "method": {"name": "r²SCAN on a slab", "program": "dft", "known_error": "In our r²SCAN tests, work functions were 0.2 eV too low on average and up to 0.7 (37 faces of 16 crystals), and five elements' mean surface energies within 21% of measurement; compounds' are untested."}, "notes": ["The surface stress is rough: in our test on one face of a metal, it went from 0.8 to 1.9 N/m with the mesh and the thickness.", "The cut leaves half of one plane on each side, and a face that ends in a whole plane can have very different values.", "The cut breaks 20.6 Sc–Ag (2.92 to 2.95 Å), 15.5 Ag–Zn (3.32 Å), 15.5 Sc–Sc (3.43 Å) and 10.3 Sc–Zn (2.92 Å) bonds per nm², for the two new faces together.", "The slab is bare and stoichiometric. A learned potential (PET-OMat) chose its cut and starting positions, from which r²SCAN relaxed it. A reconstruction may have been missed, and no other thickness was tried."], "values": {"surface_energy_J_per_m2": 1.4, "work_function_eV": 3.2, "tensile_surface_stress_averaged_over_directions_N_per_m": 1.4, "outer_atoms_move_out_from_slab_middle_A": {"Ag": -0.37}}, "structure": {"cell": {"a": 4.735, "c": 23.153}, "sites": [["Sc", "6c", 0, 0, 0.1219], ["Sc", "6c", 0, 0, 0.3724], ["Pd", "3a", 0, 0, 0], ["Ag", "3b", 0, 0, 0.5], ["Zn", "6c", 0, 0, 0.2478]], "relaxed_in": "r²SCAN", "starting_structure": "a calculated one from the Alexandria database", "slab": {"atoms": 32, "thickness_A": 15.4, "surface_cell": {"a": 4.73, "b": 8.2, "gamma": 90.0}}}, "ground_state": {"method": "r²SCAN", "program": "dft", "energy_above_hull_meV_per_atom": 14, "magnetic_order": "none"}, "notes_on_the_results": {"notes": ["Another cut of this face gives 1.43 J/m², as the mean of its two sides."]}, "run_times": {"this_property": ["The learned potential PET-OMat, first guess at the structure, which DFT may not use (8 atoms): 10 s on 4 vCPUs (Intel Xeon).", "The learned potential PET-OMat, screening and relaxations of candidate slabs, 3 runs (at most 112 atoms): from 33 s (1 face) to 4.0 min (15 faces) on 16 vCPUs, summing to 5.6 min.", "r²SCAN relaxation in a fixed cell, 5 runs (cell with vacuum): from 16 s (16 atoms, 64 k-points, 4 steps) to 1.7 min (24 atoms, 64 k-points, 5 steps) on 16 vCPUs (AMD EPYC), summing to 4.2 min.", "r²SCAN single point, 9 runs: from 11 s (8 atoms, 1,372 k-points) to 2.8 min (48 atoms, 42 k-points, cell with vacuum) on 16 vCPUs, summing to 9.8 min.", "r²SCAN single point (8 atoms, 1,296 k-points): 1.9 min on 4 vCPUs (Intel Xeon).", "Together these used 5.4 vCPU-hours.", "These runs were for 5 cuts of its faces together."]}}